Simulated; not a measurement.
{"formula": "FeIn2O4", "space_group": "I4_1/amd", "property": "Bader charges", "method": {"name": "r²SCAN+U (U = 2.5 eV on Fe), with Bader's analysis of the density", "program": "our DFT code", "known_error": "In our tests on over 100 crystals, our DFT code's and VASP's mean charges of an element differed by 0.01 e in the median, and by about 0.3 e at most, in perchlorates, where our DFT code's match a calculation with all the electrons."}, "notes": ["A Bader charge is not an oxidation state: in a salt it's usually smaller, and in an alloy it also counts how the atoms share the space.", "Our own script averages the atoms' charges, and gives any maximum of the density on a bond between two like atoms of a non-metal or metalloid to those atoms.", "The remaining notes are on the crystal's structure and ground state.", "In our tests on oxides, the gap in r²SCAN with a U missed measured ones by 0.5 eV on average, and was about as often too wide as too narrow.", "r²SCAN+U can choose the wrong magnetic order, or give one to a crystal that really has none."], "caution": "The crystal's structure or ground state is in some doubt; see the notes after the results.", "values": {"mean_charges_e": {"Fe": 1.45, "In": 1.92, "O": -1.32}, "mean_basin_volumes_Å3": {"Fe": 12.7, "In": 11.4, "O": 13.8}}, "structure": {"origin_choice": 2, "cell": {"a": 6.308, "c": 9.142}, "sites": [["Fe", "4a", 0, 0.75, 0.125], ["In", "8d", 0, 0, 0.5], ["O", "16h", 0, 0.0119, 0.261]], "relaxed_in": "r²SCAN+U (U = 2.5 eV on Fe)", "starting_structure": "a calculated one from the Open Quantum Materials Database"}, "ground_state": {"method": "r²SCAN+U", "program": "our DFT code", "energy_above_hull_meV_per_atom": 36, "magnetic_order": "antiferromagnetic"}, "notes_on_the_results": {"notes": ["The remaining notes are on the crystal's structure and ground state.", "The lowest calculated mixture of competing phases rests on the fitted energy of Fe, with which that metal's compounds are usually off by 0.1 eV for each of its atoms, and seldom by over 0.3. Alloys and other metal-rich compounds of Fe are left out in r²SCAN+U, and one of them might lower the mixture."]}, "run_times": {"this_property": ["Our DFT code, r²SCAN+U single point with Bader charges (14 atoms, 200 k-points, spin-polarised): 45 s on 4 vCPUs (AMD EPYC)."]}}